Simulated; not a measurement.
{"formula": "Co3(PO4)2", "space_group": "P2_1/c", "property": "vacancy", "of": {"defect": "O vacancy", "site": ["O", "4e", 0.2767, 0.6432, 0.4472], "charge": 0}, "method": {"name": "r²SCAN+U (U = 2.3 eV on Co) supercell, relaxed in a fixed cell", "program": "dft", "known_error": ""}, "notes": ["It is in an antiferromagnetic supercell of 104 atoms that repeats every 10.1 Å.", "With a U, the energy of elemental O has a shift that is fitted to measured formation enthalpies.", "In the compound the chemical potential of O is at most its element's, and wherever it is lower, the vacancy costs less by as much.", "Only the neutral defect was calculated, though in a crystal with a gap a charged one may cost less.", "An element's sites are numbered in the order in which the structure lists them.", "The remaining notes are on the crystal's structure and ground state.", "In our tests on oxides, the gap in r²SCAN with a U missed measured ones by 0.5 eV on average, and was about as often too wide as too narrow.", "r²SCAN+U can choose the wrong magnetic order, or give one to a crystal that really has none."], "caution": "Some of these results are doubtful; see the notes after them.", "values": {"formation_energy_with_its_atom_put_in_its_element_eV": 4.86, "element_as": "O₂'s fitted energy", "change_of_net_moment_muB": 0.0}, "structure": {"cell": {"a": 5.064, "b": 8.371, "c": 8.798, "beta": 120.79}, "sites": [["Co", "2a", 0, 0, 0], ["Co", "4e", 0.0195, 0.1395, 0.6147], ["P", "4e", 0.3425, 0.6944, 0.3027], ["O", "4e", 0.1955, 0.6371, 0.7441], ["O", "4e", 0.1889, 0.5795, 0.1431], ["O", "4e", 0.2767, 0.6432, 0.4472], ["O", "4e", 0.3102, 0.1951, 0.1267]], "relaxed_in": "r²SCAN+U (U = 2.3 eV on Co)", "starting_structure": "a measured one from the Crystallography Open Database"}, "ground_state": {"method": "r²SCAN+U", "program": "dft", "energy_above_hull_meV_per_atom": 0, "magnetic_order": "antiferromagnetic"}, "notes_on_the_results": {"notes": ["Of the sites that DFT relaxed, the cheapest is O3.", "Relaxing moves the nearest atom, P, by 0.22 Å inwards.", "The crystal's gap in r²SCAN+U is 3.61 eV, and the vacancy leaves 1.0 electrons in it, about 0.5 eV above the valence band, and 1.0 empty states in it, about 3.3 eV above the valence band. Further filled levels lie up to about 0.3 eV above the valence band.", "Taken as a simple anion's, the vacancy frees two electrons. A U can hold them on single atoms, so relaxations were started with them on chosen atoms, and with none chosen. In the lowest, no single atom with a U takes up much of them. Every start ended in that state. Other placements may be lower.", "A learned potential (PET-OMat) gave DFT its first guesses, and found no other low minimum by pushing the atoms around this vacancy. Also relaxed: O4, at the same energy (its largest move is Co's 0.44 Å and its shortest new contact is Co–P at 2.59 Å); O2, 0.05 eV higher (its largest move is P's 0.32 Å, its shortest new contact is Co–P at 2.74 Å and its highest filled level lies about 0.4 eV above the valence band); O1, 0.10 eV higher (its largest move is Co's 0.22 Å and its highest filled level lies about 0.5 eV above the valence band)."]}, "run_times": {"this_property": ["The learned potential PET-OMat, relaxations of a supercell with a vacancy (103 atoms, 4 defect positions): 2.6 min on 16 vCPUs (Intel Xeon).", "r²SCAN+U relaxation in a fixed cell, 13 runs (9 k-points, spin-polarised): from 2.3 min (103 atoms, 5 steps) to 18 min (103 atoms, 7 steps) on 16 vCPUs, summing to 86 min.", "r²SCAN+U single point, 6 runs (spin-polarised): from 18 s (52 atoms, 18 k-points) to 4.3 min (103 atoms, 18 k-points) on 16 vCPUs (Intel Xeon), summing to 16 min.", "Together these used 28 vCPU-hours.", "Its runs, timed or not, include those on the perfect crystal, but not any shared ones behind its element's energy."]}}